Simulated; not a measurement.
{"formula": "CaAl2Si2O7(OH)2·H2O", "space_group": "Cmcm", "property": "the elastic constants, and the bulk, shear and Young's moduli", "method": {"name": "small strains, starting from the crystal as relaxed in LDA", "program": "our DFT code", "run_in": "LDA", "as_run": ["Our DFT code strained the relaxed crystal, in LDA."], "in_general": "The cell is strained slightly along each independent direction, its atoms are relaxed, and the elastic constants are read from the stresses, in the ground state's own method and magnetic order. The moduli are Hill's means for a dense polycrystal at 0 K. They say how a perfect crystal gives at first, and nothing of when it yields or breaks. Our DFT code, VASP or ABINIT gives the forces and stresses, and our own scripts fit the constants to them. Outside our DFT code they also relax the atoms, and they correct VASP's stress for its cutoff."}, "notes": ["Our DFT code strained the relaxed crystal, in LDA."], "caution": "Some of these results are doubtful; see the notes after them.", "values": {"bulk_modulus_in_GPa": null, "shear_modulus_in_GPa": null, "Young's_modulus_in_GPa": null}, "structure": {"cell": {"a": 5.745, "b": 8.727, "c": 12.985}, "sites": [["Ca", "4c", 0, 0.1652, 0.25], ["Al", "8d", 0.25, 0.25, 0], ["H", "8f", 0, 0.0296, 0.5661], ["H", "8f", 0, 0.1597, 0.6849], ["Si", "8f", 0, 0.4828, 0.6326], ["O", "4c", 0, 0.4469, 0.25], ["O", "4c", 0, 0.9001, 0.25], ["O", "8f", 0, 0.1411, 0.5544], ["O", "8f", 0, 0.3599, 0.0636], ["O", "16h", 0.233, 0.382, 0.6157]], "relaxed_in": "LDA", "starting_structure": "a measured one from the Crystallography Open Database"}, "notes_on_the_results": {"notes": ["Stiffness: a strain of about 1% moves atoms by up to 0.29 Å, too far for the stresses to be taken as linear in it, so there are no reliable elastic constants. The crystal is very soft along that motion, or unstable. Atoms of the site O2 move furthest, one of them roughly along a, under the strain ε₃ = −1%, ε₆ = +1.5% (x along a and y in the plane of a and b).", "A linear fit to the stresses all the same gives, in GPa, C₁₁ = 245, C₁₂ = 69.5, C₁₃ = 74.9, C₂₂ = 241, C₂₃ = 85.0, C₃₃ = 305, C₄₄ = 61.0, C₅₅ = 64.5, C₆₆ = −69.1 (atoms relaxed under strains of about 1%, x along a and y in the plane of a and b). By those the crystal would be mechanically unstable. These numbers may be far off, and don't count as results."]}, "run_times": {"this_calculation": ["Our DFT code, LDA relaxation in a fixed cell for the elastic constants, 6 runs (38 atoms, 64 k-points): from 13 s (6 steps) to 42 s (8 steps) on 16 vCPUs, summing to 2.5 min."]}}